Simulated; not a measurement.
{"formula": "PbFeP2O7", "space_group": "P2_1/c", "property": "phonon spectrum", "method": {"name": "harmonic phonons by finite displacements in r²SCAN+U", "program": "The DFT code for the forces and phonopy 4.13 for the interpolation, with our own scripts for the force constants and sums", "known_error": "In our tests of r²SCAN on magnetic insulators, mostly with a U, the highest optical frequency at Γ, without any longitudinal shift, was typically 1% from the measured one and at worst 35% (17 crystals), and the entropy, which lacks the spins' part, up to 22% too low (4)."}, "notes": ["The force constants are from frozen waves at 8 distinct wavevectors, on a superlattice that is at least 10 Å across.", "The LO–TO splitting is from Born charges and ε∞ found by perturbation theory with PBEsol+U, on the crystal as relaxed in PBEsol+U, with a U of 3.5 eV on Fe, so the longitudinal modes and the highest frequency are less sure than the rest.", "The optical frequencies at Γ are without the shift of the longitudinal modes.", "The sums over the modes are given whether or not the crystal survives to each temperature, and leave out anharmonicity, thermal expansion and the spins' part.", "An instability between the calculated wavevectors could be missed, as could a weak one to a uniform strain.", "The Debye temperature is that of a Debye spectrum with the same mean frequency, and can lie far from the usual one, which rests on the sound waves.", "The dispersion's lines are in the reciprocal axes of the conventional cell, and run from Γ up to the wave that doubles the primitive cell. A point with * is interpolated, which is least sure for the lowest branches, and can make a real mode imaginary. At ζ = 0 the longitudinal modes have their shift for that direction. Only the lowest and the highest modes are listed, and … stands for the rest.", "Wavevectors q are in the reciprocal axes of the conventional cell.", "The vibrations are calculated without spin–orbit coupling, which can shift them with such heavy atoms.", "The remaining notes are on the crystal's structure and ground state.", "In our tests on oxides, the gap in r²SCAN with a U missed measured ones by 0.5 eV on average, and was about as often too wide as too narrow.", "With spin–orbit coupling a gap in r²SCAN+U is usually too narrow, so it needn't be nearer the real one than the gap without.", "r²SCAN+U can choose the wrong magnetic order, or give one to a crystal that really has none."], "caution": "The crystal's structure or ground state is in some doubt; see the notes after the results.", "values": {"has_imaginary_modes": false, "highest_frequency_cm-1": 1176, "optical_frequencies_at_gamma_cm-1": [39, 50, 51, 56, 62, 64, 67, 68, 74, 82, 84, 85, 91, 93, 98, 102, 102, 109, 120, 120, 121, 126, 127, 135, 138, 141, 142, 148, 148, 149, 151, 160, 161, 165, 166, 176, 184, 184, 192, 198, 212, 215, 221, 222, 225, 237, 247, 259, 259, 269, 270, 270, 277, 287, 287, 290, 295, 320, 321, 333, 337, 353, 354, 359, 364, 364, 368, 380, 382, 413, 419, 430, 435, 480, 481, 482, 482, 502, 513, 517, 519, 525, 526, 530, 533, 534, 538, 538, 557, 560, 569, 570, 573, 608, 614, 622, 623, 730, 732, 750, 752, 918, 923, 932, 933, 993, 995, 997, 1000, 1024, 1024, 1042, 1043, 1048, 1049, 1062, 1064, 1066, 1069, 1070, 1075, 1083, 1086, 1094, 1113, 1116, 1134, 1143, 1149], "highest_longitudinal_frequency_at_gamma_cm-1": 1172, "frequencies_at_zone_boundary_cm-1": {"q = (0, 0, 1/2)": [30, 30, 33, 33, 49, 49, 53, 53, 63, 63, 74, 74, 83, 83, 88, 88, 99, 99, 108, 108, 118, 118, 125, 125, 126, 126, 130, 130, 138, 138, 147, 147, 151, 151, 162, 162, 171, 171, 174, 174, 195, 195, 210, 210, 218, 218, 231, 231, 254, 254, 257, 257, 270, 270, 275, 275, 284, 284, 292, 292, 321, 321, 339, 339, 349, 349, 364, 364, 366, 366, 380, 380, 415, 415, 433, 433, 480, 480, 484, 484, 516, 516, 518, 518, 527, 527, 532, 532, 536, 536, 554, 554, 564, 564, 573, 573, 611, 611, 623, 623, 734, 734, 751, 751, 926, 926, 938, 938, 994, 994, 1000, 1000, 1028, 1028, 1044, 1044, 1048, 1048, 1064, 1064, 1070, 1070, 1073, 1073, 1089, 1089, 1114, 1114, 1139, 1139, 1149, 1149], "q = (0, 1/2, 0)": [36, 36, 49, 49, 57, 57, 62, 62, 68, 68, 73, 73, 85, 85, 89, 89, 91, 91, 105, 105, 119, 119, 121, 121, 133, 133, 138, 138, 140, 140, 152, 152, 157, 157, 167, 167, 173, 173, 183, 183, 189, 189, 205, 205, 212, 212, 227, 227, 239, 239, 254, 254, 266, 266, 274, 274, 282, 282, 284, 284, 332, 332, 341, 341, 350, 350, 356, 356, 370, 370, 382, 382, 428, 428, 430, 430, 480, 480, 487, 487, 506, 506, 521, 521, 530, 530, 539, 539, 541, 541, 554, 554, 562, 562, 570, 570, 612, 612, 616, 616, 738, 738, 750, 750, 918, 918, 951, 951, 991, 991, 1002, 1002, 1027, 1027, 1045, 1045, 1049, 1049, 1057, 1057, 1071, 1071, 1075, 1075, 1084, 1084, 1097, 1097, 1143, 1143, 1159, 1159], "q = (0, 1/2, 1/2)": [43, 43, 52, 52, 52, 52, 58, 58, 72, 72, 74, 74, 86, 86, 93, 93, 100, 100, 103, 103, 109, 109, 118, 118, 134, 134, 136, 136, 143, 143, 144, 144, 162, 162, 170, 170, 176, 176, 182, 182, 192, 192, 202, 202, 212, 212, 219, 219, 245, 245, 252, 252, 270, 270, 276, 276, 278, 278, 282, 282, 335, 335, 341, 341, 351, 351, 356, 356, 371, 371, 381, 381, 428, 428, 430, 430, 480, 480, 487, 487, 508, 508, 523, 523, 528, 528, 539, 539, 539, 539, 553, 553, 561, 561, 569, 569, 613, 613, 615, 615, 738, 738, 750, 750, 919, 919, 948, 948, 992, 992, 1001, 1001, 1028, 1028, 1046, 1046, 1049, 1049, 1057, 1057, 1069, 1069, 1075, 1075, 1089, 1089, 1094, 1094, 1149, 1149, 1153, 1153], "q = (1/2, 0, 0)": [44, 47, 47, 48, 51, 52, 62, 64, 68, 70, 74, 79, 81, 84, 88, 93, 99, 104, 106, 110, 118, 120, 126, 131, 134, 135, 138, 140, 144, 147, 149, 157, 160, 164, 164, 172, 172, 173, 176, 186, 195, 196, 198, 203, 205, 212, 214, 217, 226, 240, 245, 255, 255, 262, 272, 277, 284, 292, 295, 302, 322, 327, 331, 337, 347, 357, 357, 365, 366, 370, 383, 386, 423, 430, 431, 431, 476, 476, 477, 489, 507, 509, 510, 515, 521, 522, 533, 534, 539, 544, 546, 548, 567, 572, 576, 579, 609, 614, 615, 616, 736, 739, 742, 744, 919, 921, 922, 926, 995, 996, 996, 997, 1026, 1028, 1029, 1031, 1054, 1056, 1059, 1064, 1071, 1072, 1080, 1081, 1091, 1094, 1123, 1131, 1133, 1134, 1160, 1176], "q = (1/2, 0, 1/2)": [46, 46, 48, 48, 51, 51, 63, 63, 69, 69, 74, 74, 85, 85, 87, 87, 105, 105, 114, 114, 123, 123, 127, 127, 134, 134, 136, 136, 141, 141, 151, 151, 164, 164, 164, 164, 173, 173, 181, 181, 196, 196, 201, 201, 209, 209, 217, 217, 230, 230, 252, 252, 260, 260, 274, 274, 287, 287, 299, 299, 327, 327, 333, 333, 352, 352, 360, 360, 367, 367, 385, 385, 425, 425, 433, 433, 476, 476, 484, 484, 508, 508, 512, 512, 524, 524, 532, 532, 541, 541, 548, 548, 569, 569, 577, 577, 611, 611, 616, 616, 738, 738, 743, 743, 921, 921, 923, 923, 995, 995, 996, 996, 1027, 1027, 1031, 1031, 1054, 1054, 1063, 1063, 1069, 1069, 1085, 1085, 1091, 1091, 1119, 1119, 1140, 1140, 1168, 1168], "q = (1/2, 1/2, 0)": [46, 46, 48, 48, 60, 60, 62, 62, 72, 72, 75, 75, 90, 90, 98, 98, 108, 108, 114, 114, 117, 117, 131, 131, 135, 135, 139, 139, 148, 148, 156, 156, 163, 163, 166, 166, 172, 172, 183, 183, 191, 191, 196, 196, 205, 205, 214, 214, 239, 239, 248, 248, 261, 261, 266, 266, 283, 283, 295, 295, 330, 330, 338, 338, 351, 351, 353, 353, 371, 371, 382, 382, 429, 429, 435, 435, 476, 476, 485, 485, 509, 509, 512, 512, 526, 526, 531, 531, 542, 542, 554, 554, 570, 570, 574, 574, 607, 607, 610, 610, 740, 740, 743, 743, 922, 922, 928, 928, 993, 993, 997, 997, 1027, 1027, 1032, 1032, 1053, 1053, 1063, 1063, 1075, 1075, 1083, 1083, 1104, 1104, 1120, 1120, 1131, 1131, 1155, 1155], "q = (1/2, 1/2, 1/2)": [46, 46, 47, 47, 61, 61, 61, 61, 73, 73, 73, 73, 92, 92, 99, 99, 112, 112, 113, 113, 121, 121, 132, 132, 133, 133, 138, 138, 140, 140, 148, 148, 168, 168, 168, 168, 172, 172, 184, 184, 194, 194, 196, 196, 208, 208, 211, 211, 236, 236, 249, 249, 259, 259, 267, 267, 290, 290, 290, 290, 331, 331, 337, 337, 352, 352, 354, 354, 370, 370, 381, 381, 430, 430, 434, 434, 477, 477, 484, 484, 510, 510, 512, 512, 526, 526, 530, 530, 543, 543, 553, 553, 572, 572, 573, 573, 607, 607, 610, 610, 740, 740, 743, 743, 922, 922, 927, 927, 993, 993, 997, 997, 1027, 1027, 1032, 1032, 1058, 1058, 1058, 1058, 1076, 1076, 1081, 1081, 1105, 1105, 1120, 1120, 1132, 1132, 1154, 1154]}, "dispersion_cm-1": {"(ζ, 0, 0)": {"ζ = 0": [0, 0, 0, 39, 50, 51, 56, 62, 65, 67, 68, 74, 82, 84, 85, 93, 98, "…", 1116, 1134, 1143, 1149, 1166], "ζ = 1/4*": [31, 40, 42, 49, 50, 52, 61, 61, 69, 70, 73, 74, 80, 80, 88, 95, "…", 1119, 1134, 1140, 1158, 1164], "ζ = 1/2": [44, 47, 47, 48, 51, 52, 63, 64, 68, 70, 74, 79, 81, 84, 88, 93, "…", 1131, 1133, 1134, 1160, 1176]}, "(0, ζ, 0)": {"ζ = 0": [0, 0, 0, 39, 50, 51, 56, 62, 65, 68, 74, 79, 82, 85, 88, 91, 93, "…", 1113, 1134, 1140, 1143, 1167], "ζ = 1/4*": [22, 29, 38, 51, 53, 54, 59, 60, 63, 64, 76, 78, 83, 84, 88, "…", 1105, 1138, 1143, 1149, 1165], "ζ = 1/2": [36, 36, 49, 49, 57, 57, 62, 62, 68, 68, 73, 73, 85, 85, 89, 89, 91, 91, 105, 105, 119, 119, 121, 121, 133, 133, 138, 138, 140, 140, "…", 1075, 1075, 1084, 1084, 1097, 1097, 1143, 1143, 1159, 1159]}, "(0, 0, ζ)": {"ζ = 0": [0, 0, 0, 39, 50, 51, 56, 62, 65, 67, 68, 82, 84, 84, 88, 93, 94, "…", 1116, 1134, 1143, 1143, 1149], "ζ = 1/4*": [16, 17, 28, 38, 46, 50, 54, 62, 63, 64, 70, 82, 82, 84, 86, "…", 1116, 1136, 1142, 1145, 1150], "ζ = 1/2": [30, 30, 33, 33, 49, 49, 53, 53, 63, 63, 74, 74, 83, 83, 88, 88, 99, 99, 108, 108, 118, 118, 125, 125, 126, 126, 130, 130, 138, 138, "…", 1073, 1073, 1089, 1089, 1114, 1114, 1139, 1139, 1149, 1149]}}, "density_of_states": {"bin_width_cm-1": 100, "percent_of_modes": [12, 20, 13, 9, 6, 12, 3, 3, 0, 6, 11, 5]}, "mean_frequency_cm-1": 459, "mean_frequency_by_element_cm-1": {"Pb": 69, "Fe": 198, "P": 634, "O": 502}, "debye_temperature_of_the_mean_frequency_K": 881, "widest_gap_cm-1": 165, "branch_groups": [{"branches": 60, "range_cm-1": [0, 308], "kinetic_energy_percent": {"O": 51, "Pb": 20, "Fe": 18, "P": 11}}, {"branches": 12, "range_cm-1": [319, 388], "kinetic_energy_percent": {"O": 85, "P": 11}}, {"branches": 4, "range_cm-1": [413, 436], "kinetic_energy_percent": {"O": 92}}, {"branches": 4, "range_cm-1": [475, 489], "kinetic_energy_percent": {"O": 89}}, {"branches": 16, "range_cm-1": [502, 581], "kinetic_energy_percent": {"O": 74, "P": 25}}, {"branches": 4, "range_cm-1": [607, 625], "kinetic_energy_percent": {"O": 76, "P": 23}}, {"branches": 4, "range_cm-1": [730, 752], "kinetic_energy_percent": {"O": 55, "P": 45}}, {"branches": 4, "range_cm-1": [917, 962], "kinetic_energy_percent": {"O": 79, "P": 21}}, {"branches": 4, "range_cm-1": [991, 1005], "kinetic_energy_percent": {"O": 96}}, {"branches": 20, "range_cm-1": [1023, 1176], "kinetic_energy_percent": {"O": 61, "P": 39}}], "zero_point_energy_meV_per_atom": 85.4, "vibrational_free_energy_meV_per_atom": {"50 K": 85, "100 K": 83, "200 K": 72, "298 K": 55, "600 K": -30, "1000 K": -194}, "vibrational_entropy_J_per_K_mol_atoms": {"50 K": 2.2, "100 K": 6.3, "200 K": 13.7, "298 K": 19.8, "600 K": 33.4, "1000 K": 45.1}, "isochoric_heat_capacity_J_per_K_mol_atoms": {"50 K": 3.9, "100 K": 8.1, "200 K": 13.5, "298 K": 16.9, "600 K": 21.7, "1000 K": 23.6}, "isochoric_specific_heat_at_298_K_J_per_g_K": 0.424, "mean_on_site_force_constant_N_per_m": {"Pb": 81, "Fe": 163, "P": 991, "O": 342}, "rms_displacement_along_one_axis_at_298_K_Å": {"Pb": 0.105, "Fe": 0.089, "P": 0.077, "O": 0.104}, "rms_displacement_along_one_axis_at_0_K_Å": {"Pb": 0.037, "Fe": 0.044, "P": 0.041, "O": 0.061}, "rms_displacement_by_axis_at_298_K_Å": {"Pb": {"a": 0.095, "b": 0.1, "c": 0.118}, "Fe": {"a": 0.089, "b": 0.082, "c": 0.099}, "P": {"a": 0.078, "b": 0.075, "c": 0.08}, "O": {"a": 0.105, "b": 0.101, "c": 0.109}}}, "structure": {"cell": {"a": 5.405, "b": 8.323, "c": 13.858, "beta": 112.07}, "sites": [["Pb", "4e", 0.0654, 0.1745, 0.2788], ["Fe", "4e", 0.4272, 0.1488, 0.6059], ["P", "4e", 0.2013, 0.6997, 0.0176], ["P", "4e", 0.413, 0.5384, 0.6629], ["O", "4e", 0.0688, 0.1708, 0.4747], ["O", "4e", 0.2015, 0.6855, 0.908], ["O", "4e", 0.2809, 0.6157, 0.5489], ["O", "4e", 0.2875, 0.0637, 0.7997], ["O", "4e", 0.2908, 0.621, 0.7331], ["O", "4e", 0.3335, 0.1376, 0.1509], ["O", "4e", 0.4203, 0.5968, 0.0963]], "relaxed_in": "r²SCAN+U (U = 2.5 eV on Fe)", "starting_structure": "a calculated one from the Materials Project"}, "ground_state": {"method": "r²SCAN+U", "program": "dft", "energy_above_hull_meV_per_atom": 0, "magnetic_order": "antiferromagnetic"}, "notes_on_the_results": {"notes": ["The zone's boundary is listed only where a wave doubles the cell. The softest mode there has 67% of its kinetic energy on Pb and 16% on O, and moves the atoms mostly along b. Pb moves furthest.", "The forces are those of its calculated antiferromagnetic order at 0 K.", "The remaining notes are on the crystal's structure and ground state.", "The ground state's band edges weren't searched for again with spin–orbit coupling, so its gap with that may be too wide."]}, "run_times": {"this_property": ["r²SCAN+U single point, 299 runs (spin-polarised): from 47 s (44 atoms, 32 k-points) to 6.0 min (88 atoms, 16 k-points) on 16 vCPUs, summing to 15 h.", "PBEsol+U single point, 3 runs (44 atoms, spin-polarised): from 26 s to 54 s (both of those: 24 k-points) on 16 vCPUs, summing to 2.0 min.", "PBEsol+U search for the lowest filling of the orbitals (44 atoms, 6 k-points, spin-polarised, light settings): 3.1 min on 4 vCPUs (Intel Xeon).", "PBEsol+U relaxation (44 atoms, 24 k-points, spin-polarised, 9 steps): 1.7 min on 16 vCPUs (Intel Xeon).", "PBEsol+U single point with band energies, 2 runs (44 atoms, 72 k-points, spin-polarised): 2.6 min (bands at 50 k-points) and 2.6 min (bands at 19 k-points) on 16 vCPUs (Intel Xeon).", "PBEsol+U DFPT permittivity and Born charges with their ground state (44 atoms, 24 k-points, 64-point k-mesh for the field's response in a reduced basis, spin-polarised): 8.7 min on 16 vCPUs (AMD EPYC).", "phonopy, phonon spectrum and thermal properties from given force constants (44 atoms): 14 s on 4 vCPUs (AMD EPYC).", "phonopy, phonon density of states from given force constants (44 atoms): 5 s on 4 vCPUs (AMD EPYC).", "phonopy, phonon dispersion from given force constants (44 atoms): 3 s on 4 vCPUs (AMD EPYC).", "Together these used 249 vCPU-hours."]}}